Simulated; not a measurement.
{"series": "on hydroxylated monoclinic HfO₂(-111), with 2.3 terminal OH and 2.3 bridging OH per nm²: TiL₄ binds at O–H and loses L as HL", "what_changes": "the ligand L", "about": "These values are gathered from the members' own records, and the series may have further members that aren't given here. A pair of members is compared in the methods that have both. The methods disagree on it if two put it in opposite orders, each by more than any stated margin, and it's otherwise too close to tell if one is within that margin. Signs are counted likewise. A percentage is null where the mean size is within the margin. Agreement between methods doesn't show that they're right.", "quantities": [{"quantity": "the saddle's energy from the gas, in eV"}, {"quantity": "the adsorption energy, in eV", "methods_and_checks": ["Plane-wave PAW DFT on slabs in the DFT code, with no zero-point terms. A learned potential proposed the structures, r²SCAN+rVV10 converged them, and any other method is a single point on those. This sort of step missed our check against measurements. Against 4 measured apparent activation energies, of silanes with silica's OH and of water with Al–CH₃, with zero-point terms added, r²SCAN+rVV10 was off by 0.27 eV on average (31% of their mean size), and too low in 2. On the same structures the error was 0.26 eV (30%) in HSE06-D3(BJ), 0.28 eV (33%) in rev-vdW-DF2, 0.48 eV (56%) in RPBE. Of 5 differences over 0.3 eV between those cases, r²SCAN+rVV10 had the right sign in 3, and was off by 0.45 eV (55%) on average. One reference was measured in supercritical CO₂, and one is our slope through two measured rates. No barrier of a metal precursor, or on a nitride, was checked. As a rough test of energies, one molecule's ligand exchanges in r²SCAN+rVV10 released this share of a whole cycle's measured heat, which includes the film's condensation: 72% for Al₂O₃. RPBE has no dispersion term, so can put a state that dispersion binds, as it does a large adsorbed molecule, far too high. The methods' agreement is therefore also counted without it."], "members": [{"member": "Cl", "note": "Its own record lists a doubt. ", "r²SCAN+rVV10": -1.9, "HSE06-D3(BJ)": -2.11, "rev-vdW-DF2": -1.51, "RPBE": -0.13, "ωB97M-V": -1.98}, {"member": "OiPr", "note": "Its own record lists a doubt.", "r²SCAN+rVV10": -3.39, "HSE06-D3(BJ)": -3.49, "rev-vdW-DF2": -2.73, "RPBE": 0.41, "ωB97M-V": -3.53}], "agreement": {"margin": 0.03, "all methods but RPBE": {"on_each_member's_sign": {"agree": 2, "disagree": 0}, "on_each_pair's_order": {"agree": 1, "disagree": 0}}, "all methods": {"on_each_member's_sign": {"agree": 1, "disagree": 1}, "on_each_pair's_order": {"agree": 0, "disagree": 1}}, "HSE06-D3(BJ) against r²SCAN+rVV10": {"on_each_member's_sign": {"agree": 2, "disagree": 0}, "on_each_pair's_order": {"agree": 1, "disagree": 0}, "mean_difference": -0.155, "mean_absolute_difference_as_percent_of_the_mean_size": 5.9, "mean_absolute_difference_in_changes_between_members_as_percent_of_their_mean_size": 7.4}, "rev-vdW-DF2 against r²SCAN+rVV10": {"on_each_member's_sign": {"agree": 2, "disagree": 0}, "on_each_pair's_order": {"agree": 1, "disagree": 0}, "mean_difference": 0.525, "mean_absolute_difference_as_percent_of_the_mean_size": 19.8, "mean_absolute_difference_in_changes_between_members_as_percent_of_their_mean_size": 18.1}, "ωB97M-V against r²SCAN+rVV10": {"on_each_member's_sign": {"agree": 2, "disagree": 0}, "on_each_pair's_order": {"agree": 1, "disagree": 0}, "mean_difference": -0.11, "mean_absolute_difference_as_percent_of_the_mean_size": 4.2, "mean_absolute_difference_in_changes_between_members_as_percent_of_their_mean_size": 4.0}, "RPBE against r²SCAN+rVV10": {"on_each_member's_sign": {"agree": 1, "disagree": 1}, "on_each_pair's_order": {"agree": 0, "disagree": 1}, "mean_difference": 2.79, "mean_absolute_difference_as_percent_of_the_mean_size": 105.3, "mean_absolute_difference_in_changes_between_members_as_percent_of_their_mean_size": 136.2}}}, {"quantity": "the reaction energy, in eV", "methods_and_checks": ["Plane-wave PAW DFT on slabs in the DFT code, with no zero-point terms. A learned potential proposed the structures, r²SCAN+rVV10 converged them, and any other method is a single point on those. This sort of step missed our check against measurements. Against 4 measured apparent activation energies, of silanes with silica's OH and of water with Al–CH₃, with zero-point terms added, r²SCAN+rVV10 was off by 0.27 eV on average (31% of their mean size), and too low in 2. On the same structures the error was 0.26 eV (30%) in HSE06-D3(BJ), 0.28 eV (33%) in rev-vdW-DF2, 0.48 eV (56%) in RPBE. Of 5 differences over 0.3 eV between those cases, r²SCAN+rVV10 had the right sign in 3, and was off by 0.45 eV (55%) on average. One reference was measured in supercritical CO₂, and one is our slope through two measured rates. No barrier of a metal precursor, or on a nitride, was checked. As a rough test of energies, one molecule's ligand exchanges in r²SCAN+rVV10 released this share of a whole cycle's measured heat, which includes the film's condensation: 72% for Al₂O₃. RPBE has no dispersion term, so can put a state that dispersion binds, as it does a large adsorbed molecule, far too high. The methods' agreement is therefore also counted without it."], "members": [{"member": "Cl", "note": "Its own record lists a doubt. ", "r²SCAN+rVV10": -1.79, "HSE06-D3(BJ)": -2.09, "rev-vdW-DF2": -1.43, "RPBE": -0.38, "ωB97M-V": -1.96}, {"member": "OiPr", "note": "Its own record lists a doubt.", "r²SCAN+rVV10": -3.05, "HSE06-D3(BJ)": -3.24, "rev-vdW-DF2": -2.52, "RPBE": -0.64, "ωB97M-V": -3.21}], "agreement": {"margin": 0.03, "all methods but RPBE": {"on_each_member's_sign": {"agree": 2, "disagree": 0}, "on_each_pair's_order": {"agree": 1, "disagree": 0}}, "all methods": {"on_each_member's_sign": {"agree": 2, "disagree": 0}, "on_each_pair's_order": {"agree": 1, "disagree": 0}}, "HSE06-D3(BJ) against r²SCAN+rVV10": {"on_each_member's_sign": {"agree": 2, "disagree": 0}, "on_each_pair's_order": {"agree": 1, "disagree": 0}, "mean_difference": -0.245, "mean_absolute_difference_as_percent_of_the_mean_size": 10.1, "mean_absolute_difference_in_changes_between_members_as_percent_of_their_mean_size": 8.7}, "rev-vdW-DF2 against r²SCAN+rVV10": {"on_each_member's_sign": {"agree": 2, "disagree": 0}, "on_each_pair's_order": {"agree": 1, "disagree": 0}, "mean_difference": 0.445, "mean_absolute_difference_as_percent_of_the_mean_size": 18.4, "mean_absolute_difference_in_changes_between_members_as_percent_of_their_mean_size": 13.5}, "ωB97M-V against r²SCAN+rVV10": {"on_each_member's_sign": {"agree": 2, "disagree": 0}, "on_each_pair's_order": {"agree": 1, "disagree": 0}, "mean_difference": -0.165, "mean_absolute_difference_as_percent_of_the_mean_size": 6.8, "mean_absolute_difference_in_changes_between_members_as_percent_of_their_mean_size": 0.8}, "RPBE against r²SCAN+rVV10": {"on_each_member's_sign": {"agree": 2, "disagree": 0}, "on_each_pair's_order": {"agree": 1, "disagree": 0}, "mean_difference": 1.91, "mean_absolute_difference_as_percent_of_the_mean_size": 78.9, "mean_absolute_difference_in_changes_between_members_as_percent_of_their_mean_size": 79.4}}}]}